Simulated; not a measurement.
{"formula": "BaMg2Ag4", "space_group": "I4/mmm", "property": "surface energy and work function", "of": {"face": "(1 0 0)", "termination": "2 Ag, with BaMg2 at 1.40 Å beneath it as cut"}, "method": {"name": "r²SCAN on a slab", "program": "dft", "known_error": "In our r²SCAN tests, work functions were 0.2 eV too low on average and up to 0.7 (37 faces of 16 crystals), and five elements' mean surface energies within 21% of measurement; compounds' are untested."}, "notes": ["The surface stress is rough: in our test on one face of a metal, it went from 0.8 to 1.9 N/m with the mesh and the thickness.", "The cut breaks 18.7 Mg–Ag (3.04 Å), 9.4 Ag–Ag (3.15 Å) and 9.4 Ba–Ag (3.21 Å) bonds per nm², for the two new faces together.", "The slab is bare and stoichiometric. A learned potential (PET-OMat) chose its cut and starting positions, from which r²SCAN relaxed it. A reconstruction may have been missed, and no other thickness was tried."], "structure": {"cell": {"a": 7.353, "c": 5.805}, "sites": [["Ba", "2a", 0, 0, 0], ["Mg", "4d", 0, 0.5, 0.25], ["Ag", "8h", 0.3089, 0.3089, 0]], "relaxed_in": "r²SCAN", "starting_structure": "a calculated one from the Alexandria database", "slab": {"atoms": 28, "thickness_A": 14.7, "surface_cell": {"a": 5.8, "b": 7.35, "gamma": 90.0}}}, "values": {"surface_energy_J_per_m2": 0.85, "work_function_eV": 3.8, "tensile_surface_stress_averaged_over_directions_N_per_m": 0.2, "outer_atoms_move_out_from_slab_middle_A": {"Ag": -0.15}}, "ground_state": {"method": "r²SCAN", "program": "dft", "energy_above_hull_meV_per_atom": 38, "magnetic_order": "none"}, "run_times": {"this_property": ["The learned potential PET-OMat, first guess at the structure, which DFT may not use (7 atoms): 8 s on 4 vCPUs (AMD EPYC).", "The learned potential PET-OMat, screening and relaxations of candidate slabs, 3 runs (at most 112 atoms): from 42 s (1 face) to 3.7 min (12 faces) on 16 vCPUs, summing to 5.1 min.", "r²SCAN relaxation in a fixed cell, 4 runs (cell with vacuum, 4 steps): from 23 s (28 atoms, 35 k-points) to 82 s (21 atoms, 49 k-points) on 16 vCPUs, summing to 3.3 min.", "r²SCAN single point, 5 runs: from 27 s (28 atoms, 80 k-points, cell with vacuum) to 99 s (21 atoms, 100 k-points, cell with vacuum) on 16 vCPUs, summing to 5.2 min.", "r²SCAN single point, 3 runs (7 atoms): from 49 s (1,300 k-points) to 94 s (1,440 k-points) on 4 vCPUs (AMD EPYC), summing to 3.4 min.", "Together these used 3.9 vCPU-hours.", "These runs were for 4 cuts of its faces together."]}}